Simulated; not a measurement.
{"material": "amorphous Si₀.₆Ta₀.₄O₁.₆N₀.₄ on monolayer MoTe₂", "family": "amorphous insulators on monolayer channels", "design": {"channel": "MoTe2", "host": "Si", "guest": "Ta", "share": 0.4, "nitrogen": 0.2}, "what": "one cell of amorphous Si₀.₆Ta₀.₄O₁.₆N₀.₄", "formula": "Ta14N14O56Si21", "method": "Quenched from the melt with the learned potential PET-MAD, which also gave the vibrations, and relaxed with its cell in r²SCAN (our DFT code). The gap with vibrations is from one snapshot, so its difference from the gap at rest is noisy. A gap is at Γ. It passes over one filled level for every 20 anions, and up to as many empty ones that are spread over fewer than ten atoms. The optical permittivity is from r²SCAN in VASP.", "check_against_measurements": {"summary": "This method failed its check, against 20 barriers for holes by photoemission on MoS₂ and WS₂ of one or more layers. A change of insulator was 1.31 eV off (root mean square), where 0.5 was allowed and predicting no change gives 1.28. The values were 1.0 eV off, and the worst, one each of TiO₂ and ZnO, 2.5 eV. Three changes of channel on silica were 0.95 eV off, against 0.57. Six conduction edges by internal photoemission were from 0.4 eV too low to 1.4 eV too high. These figures are from before hydrogen was tethered to the anions in the melt. The channel's gap, which the barrier for electrons subtracts, is unchecked, as are the density, the permittivity and the bonds.", "properties": {}}, "caveats": ["By our own rule, a cell is partly crystallised if its cations' strongest Bragg peak is over half a perfect crystal's. Glassy ones have 0.15 to 0.4 of it, and some lie between.", "The hybrid's gaps of these glasses can miss those of real films by about 2 eV either way. Silica's is 9.9 eV against a measured 8.9 (Afanas'ev and Stesmans, 2000)."], "quench_ps": 13.8, "partly_crystallised": false, "density_g_cm3": 4.115, "optical_permittivity_zz": 2.906, "gap_ev": {"r2scan": 3.814, "hse06": 4.745, "dielectric_dependent_pbe0": 6.295, "dielectric_dependent_pbe0_with_vibrations": 5.966}, "cations": {"Si": {"anions_around": 4.0, "median_bond_angstrom": 1.63}, "Ta": {"anions_around": 4.857, "median_bond_angstrom": 1.927}}, "largest_force_left_ev_angstrom": 0.031, "structure_from_learned_potential": {"lattice_angstrom": [[11.923, 0.0, 0.0], [0.0, 11.923, 0.0], [0.0, 0.0, 11.923]], "sites_fractional": [["O", 0.9075, 0.3979, 0.8004], ["O", 0.4654, 0.6169, 0.653], ["O", 0.4481, 0.9694, 0.823], ["O", 0.0358, 0.1661, 0.8499], ["N", 0.4887, 0.8942, 0.2369], ["O", 0.2102, 0.4159, 0.2125], ["O", 0.6425, 0.1126, 0.3844], ["Ta", 0.3379, 0.9732, 0.2352], ["Ta", 0.5604, 0.7041, 0.5288], ["O", 0.4903, 0.7307, 0.8391], ["Si", 0.6958, 0.4263, 0.509], ["O", 0.8695, 0.825, 0.6876], ["N", 0.7185, 0.4002, 0.6493], ["Ta", 0.1872, 0.4247, 0.5644], ["Ta", 0.3236, 0.2148, 0.3868], ["O", 0.7147, 0.1815, 0.7434], ["Si", 0.7389, 0.8287, 0.72], ["O", 0.1853, 0.8483, 0.9815], ["O", 0.0237, 0.698, 0.7792], ["O", 0.4389, 0.8026, 0.5769], ["Si", 0.3453, 0.3867, 0.1921], ["Si", 0.5885, 0.9497, 0.1443], ["Si", 0.6545, 0.3036, 0.7328], ["O", 0.0166, 0.3922, 0.3357], ["N", 0.1646, 0.39, 0.8536], ["N", 0.6674, 0.9514, 0.7407], ["Si", 0.9956, 0.6991, 0.2327], ["O", 0.055, 0.9194, 0.8221], ["O", 0.7087, 0.8912, 0.1802], ["N", 0.2407, 0.5592, 0.6674], ["Si", 0.0775, 0.4417, 0.2213], ["O", 0.819, 0.4302, 0.4461], ["O", 0.5713, 0.9035, 0.0135], ["O", 0.3629, 0.3355, 0.0646], ["Ta", 0.043, 0.3206, 0.7851], ["N", 0.4364, 0.4815, 0.2399], ["Si", 0.9435, 0.7124, 0.6717], ["N", 0.4365, 0.218, 0.5022], ["O", 0.7961, 0.0492, 0.5781], ["Si", 0.5086, 0.6045, 0.7839], ["N", 0.6275, 0.6935, 0.2437], ["O", 0.6557, 0.4978, 0.0247], ["O", 0.5892, 0.1098, 0.5907], ["Ta", 0.7866, 0.5048, 0.7638], ["Si", 0.5759, 0.1873, 0.4794], ["Si", 0.1017, 0.6777, 0.4651], ["Si", 0.4097, 0.254, 0.6433], ["O", 0.2247, 0.3249, 0.439], ["O", 0.032, 0.7816, 0.1298], ["O", 0.8878, 0.2208, 0.4096], ["Ta", 0.7999, 0.0887, 0.4229], ["O", 0.6384, 0.3071, 0.4685], ["Si", 0.5441, 0.7888, 0.3173], ["Ta", 0.1499, 0.7708, 0.8443], ["O", 0.0086, 0.3761, 0.1206], ["O", 0.2914, 0.0604, 0.3635], ["O", 0.8246, 0.3447, 0.2428], ["O", 0.8473, 0.524, 0.117], ["N", 0.0724, 0.3446, 0.6315], ["O", 0.123, 0.5428, 0.471], ["O", 0.7467, 0.7096, 0.0574], ["O", 0.0669, 0.9986, 0.0598], ["Ta", 0.2616, 0.5105, 0.8189], ["Si", 0.742, 0.756, 0.1856], ["O", 0.4216, 0.5171, 0.8432], ["O", 0.6143, 0.825, 0.4301], ["O", 0.8238, 0.5724, 0.904], ["O", 0.0457, 0.5736, 0.2092], ["O", 0.0561, 0.7298, 0.3499], ["O", 0.3185, 0.3527, 0.6417], ["Si", 0.8896, 0.3492, 0.3628], ["Ta", 0.5406, 0.5676, 0.3163], ["N", 0.22, 0.8838, 0.2038], ["O", 0.5676, 0.083, 0.1368], ["O", 0.3456, 0.073, 0.117], ["O", 0.803, 0.3291, 0.0265], ["O", 0.6758, 0.3611, 0.8561], ["O", 0.221, 0.7355, 0.4978], ["Ta", 0.101, 0.035, 0.9085], ["O", 0.8635, 0.9838, 0.3466], ["N", 0.3893, 0.2564, 0.252], ["Si", 0.3784, 0.0843, 0.835], ["O", 0.6747, 0.7482, 0.6291], ["Ta", 0.3142, 0.7143, 0.623], ["O", 0.8609, 0.7227, 0.245], ["O", 0.2071, 0.6308, 0.904], ["O", 0.86, 0.6034, 0.6686], ["O", 0.0109, 0.7167, 0.5574], ["O", 0.5225, 0.2986, 0.7048], ["Si", 0.8733, 0.3907, 0.1245], ["Si", 0.693, 0.0688, 0.6681], ["Ta", 0.4544, 0.1994, 0.0844], ["Si", 0.7657, 0.5811, 0.0245], ["O", 0.2512, 0.0589, 0.879], ["Si", 0.6749, 0.3658, 0.9935], ["O", 0.7057, 0.7823, 0.8441], ["O", 0.438, 0.1607, 0.9302], ["N", 0.6161, 0.5411, 0.4686], ["O", 0.3648, 0.148, 0.716], ["O", 0.6371, 0.5688, 0.7832], ["Si", 0.1253, 0.8763, 0.1031], ["O", 0.5857, 0.2877, 0.0533], ["Ta", 0.5674, 0.8684, 0.8625], ["N", 0.2552, 0.804, 0.7365], ["N", 0.459, 0.6879, 0.382]]}, "structure_after_r2scan": {"lattice_angstrom": [[11.835, 0.242, 0.059], [0.242, 11.792, 0.221], [0.059, 0.221, 12.197]], "sites_fractional": [["O", 0.9151, 0.4009, 0.8036], ["O", 0.4618, 0.6261, 0.6567], ["O", 0.4493, 0.9722, 0.8271], ["O", 0.033, 0.1669, 0.8442], ["N", 0.4821, 0.8942, 0.2325], ["O", 0.2125, 0.4145, 0.2177], ["O", 0.6536, 0.1155, 0.3917], ["Ta", 0.3302, 0.9804, 0.2315], ["Ta", 0.5585, 0.7085, 0.529], ["O", 0.4871, 0.731, 0.8432], ["Si", 0.7016, 0.4276, 0.5159], ["O", 0.8642, 0.8258, 0.6834], ["N", 0.7274, 0.4002, 0.6532], ["Ta", 0.1914, 0.4277, 0.563], ["Ta", 0.3279, 0.2123, 0.3903], ["O", 0.7227, 0.1772, 0.7472], ["Si", 0.7338, 0.8259, 0.7193], ["O", 0.1801, 0.8489, 0.9762], ["O", 0.0287, 0.6996, 0.7655], ["O", 0.4281, 0.807, 0.5638], ["Si", 0.3501, 0.3872, 0.2012], ["Si", 0.5829, 0.946, 0.1404], ["Si", 0.6623, 0.3032, 0.7357], ["O", 0.0182, 0.3917, 0.3377], ["N", 0.1724, 0.3837, 0.8496], ["N", 0.6667, 0.9511, 0.7467], ["Si", 0.9951, 0.7, 0.2292], ["O", 0.0491, 0.921, 0.8198], ["O", 0.7047, 0.8865, 0.1778], ["N", 0.238, 0.5631, 0.6637], ["Si", 0.0776, 0.4391, 0.2233], ["O", 0.8225, 0.4303, 0.4476], ["O", 0.5684, 0.8987, 0.0148], ["O", 0.3669, 0.3466, 0.0733], ["Ta", 0.0507, 0.3205, 0.7814], ["N", 0.4385, 0.4774, 0.2529], ["Si", 0.9423, 0.7131, 0.665], ["N", 0.4429, 0.2187, 0.5026], ["O", 0.805, 0.0444, 0.5866], ["Si", 0.504, 0.6071, 0.785], ["N", 0.6245, 0.6881, 0.2464], ["O", 0.653, 0.4932, 0.0206], ["O", 0.5975, 0.1131, 0.5956], ["Ta", 0.788, 0.5055, 0.7664], ["Si", 0.5846, 0.1901, 0.4832], ["Si", 0.097, 0.6832, 0.46], ["Si", 0.4198, 0.2567, 0.6409], ["O", 0.2295, 0.3261, 0.4415], ["O", 0.0315, 0.7851, 0.1283], ["O", 0.8981, 0.2169, 0.4171], ["Ta", 0.8108, 0.0849, 0.4331], ["O", 0.6453, 0.3104, 0.4767], ["Si", 0.5385, 0.787, 0.3153], ["Ta", 0.145, 0.7727, 0.8398], ["O", 0.0107, 0.3711, 0.1286], ["O", 0.2895, 0.0603, 0.3635], ["O", 0.8266, 0.341, 0.2504], ["O", 0.8416, 0.5184, 0.1171], ["N", 0.0776, 0.3462, 0.6294], ["O", 0.1256, 0.5474, 0.4674], ["O", 0.7379, 0.7055, 0.0571], ["O", 0.0615, 0.0027, 0.0546], ["Ta", 0.2589, 0.511, 0.8139], ["Si", 0.7368, 0.7486, 0.1829], ["O", 0.4185, 0.517, 0.8415], ["O", 0.6093, 0.8239, 0.4231], ["O", 0.8204, 0.5685, 0.9048], ["O", 0.0449, 0.573, 0.2053], ["O", 0.0538, 0.7308, 0.3425], ["O", 0.3286, 0.3609, 0.6351], ["Si", 0.8931, 0.3467, 0.3669], ["Ta", 0.539, 0.5648, 0.3258], ["N", 0.218, 0.8898, 0.1964], ["O", 0.5635, 0.0816, 0.1323], ["O", 0.3367, 0.0826, 0.1133], ["O", 0.8055, 0.3217, 0.0364], ["O", 0.6857, 0.357, 0.8567], ["O", 0.2096, 0.7457, 0.4978], ["Ta", 0.0988, 0.0324, 0.9051], ["O", 0.8733, 0.9767, 0.3603], ["N", 0.3929, 0.2508, 0.2556], ["Si", 0.3769, 0.0897, 0.8355], ["O", 0.667, 0.7547, 0.6283], ["Ta", 0.3065, 0.7195, 0.6188], ["O", 0.8584, 0.7172, 0.2389], ["O", 0.1979, 0.6266, 0.9012], ["O", 0.8601, 0.6047, 0.671], ["O", 0.999, 0.7177, 0.547], ["O", 0.5302, 0.2999, 0.704], ["Si", 0.8732, 0.3838, 0.1309], ["Si", 0.7003, 0.0677, 0.6736], ["Ta", 0.4505, 0.2019, 0.0784], ["Si", 0.7608, 0.5767, 0.0229], ["O", 0.2488, 0.0602, 0.8727], ["Si", 0.6789, 0.3603, 0.9917], ["O", 0.7042, 0.771, 0.8402], ["O", 0.429, 0.1668, 0.9286], ["N", 0.6162, 0.5447, 0.4766], ["O", 0.3696, 0.1544, 0.7167], ["O", 0.6337, 0.5668, 0.7813], ["Si", 0.1241, 0.8784, 0.0981], ["O", 0.5856, 0.2812, 0.0421], ["Ta", 0.5673, 0.8646, 0.8674], ["N", 0.2539, 0.8053, 0.7354], ["N", 0.4538, 0.6882, 0.3829]]}, "run_times": ["r²SCAN and HSE06 on the channel in our DFT code, 2 runs (3 to 12 atoms): 17 to 235 s each on 16 vCPUs (AMD EPYC, Intel Xeon).", "melt, quench and vibrations of the glass with PET-MAD, 6 runs (105 atoms): 845 to 952 s each on 4 vCPUs (Intel Xeon).", "r²SCAN relaxation of the glass in our DFT code, 6 runs (105 atoms): 141 to 367 s each on 16 vCPUs (AMD EPYC, Intel Xeon).", "levels of the glass in our DFT code, once with HSE06 and twice with dielectric-dependent PBE0, 6 runs (105 atoms): 187 to 433 s each on 16 vCPUs (AMD EPYC, Intel Xeon).", "melt and quench of the film with PET-MAD, 16 runs (162 atoms): 2,442 to 3,248 s each on 4 vCPUs (AMD EPYC).", "relaxation of the sheet on the film with PET-MAD and D3, 16 runs (198 atoms): 333 to 951 s each on 4 vCPUs (AMD EPYC, Intel Xeon).", "r²SCAN+rVV10 relaxation of the stack in our DFT code, 16 runs (198 atoms): 106 to 210 s each on 16 vCPUs (AMD EPYC, Intel Xeon)."]}